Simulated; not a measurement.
{"material": "amorphous Al₂O₃", "defect": "C in place of Al", "method": "These results are calculated by density functional theory, in the hybrid HSE06 unless a key names another functional. The film is modelled by 6 periodic cells, with no surface, which were chosen from 8 for a low energy and a wide gap. First the learned potential PET-MAD-S 1.6 quenched them from the melt at about 60 K/ps, with springs to keep hot anions from pairing. r²SCAN then aged each by keeping whichever of over 100 local disturbances lowered it, and r²SCAN+rVV10 relaxed it to zero stress. Plain r²SCAN then relaxed its atoms once more. Each site is a random Al atom of a cell. The film only relaxes about the defect, and isn't melted or annealed with it, so an impurity that was there during growth may be bonded otherwise. Our plane-wave PAW DFT code relaxed each charge at fixed volume and spin, first in r²SCAN (500 eV) from distorted starts and from the neighbouring charges' structures, and then in HSE06 (450 eV) from the best of those, at the k-point (¼, ¼, ¼), with Γ too for the band edges. Spin–orbit coupling and zero-point motion are left out. Charged cells have Kumagai and Oba's correction, and vertical levels that of Gake et al., both in our own code, with the film's dielectric constants from perturbation theory in r²SCAN, at Γ in one to three of its cells.", "known_error": "In our tests, mostly on vacancies, H and main-group guests in oxides and nitrides, a site's thermodynamic level in HSE06 moved by 0.05 eV in VASP at the same structures (root mean square), by 0.2 in a cell four times as large, and by 0.2 with 60% more starts, which moved a mean of six sites by 0.1. Most hardly moved, and a few by 1 eV or more. Those starts moved HSE06's vertical levels by 0.4 eV, and formation energies in both HSE06 and r²SCAN by 0.2, apart from two sites in Si₃N₄. Where we compared them, HSE06's gaps of such cells lay from about 1.5 eV under measured ones (SiO₂ and AlN) to about 1 over (Nb₂O₅), so whether a level near an edge is in a real film's gap isn't settled.", "check_against_measurements": "In HSE06, eleven vertical levels in amorphous oxides were 0.9 eV from measured absorption, photoemission and detrapping energies (root mean square), which misses our bar of 0.6, though an absorption also has the attraction that these leave out. The error in a change was 1.2 eV, against 2.1 for predicting none. HSE06's thermodynamic levels in two silicate glasses failed against redox potentials in melts: under 80% of pairs were in order, and changes were worse than predicting none. A melt compensates each charge and these cells don't, and the errors follow the defect's charge, by about 1 eV for each unit.", "definitions": "A level is the Fermi level at which two relaxed charges are equal in energy, whatever barrier lies between them. A vertical level keeps the atoms of its first charge, and has no attraction between electron and hole. Each method's edges are its own highest filled and lowest empty levels of the same cell with nothing added. They can be tail states, and they and the film's own traps can lie on the miscoordinated atoms that a fast quench leaves. U is the level at which a charge gains an electron less that at which it loses one. It is given only at sites where every carrier is on or beside the defect, and the spin on the C changes in both steps with no bond between anions made or broken, so its mean needn't be the difference of the mean levels. A carrier counts as spread if under about half of it lies in a sphere of 15 atoms' volume. So small a cell can't hold a shallow, hydrogen-like state. A state with no unpaired electron is spin-restricted. Each method has its own state of each charge, which is the lowest that it found, except that one with a spread carrier has to be 0.7 eV lower to count, and one with a carrier trapped elsewhere 0.5 eV. Charges that weren't tried can be lower, as the film itself can trap further carriers. A bond is any contact within 0.45 Å of the covalent radii's sum that no third atom bridges at over 80°. Formation energies have the Fermi level at the method's own valence edge, and exchange atoms with graphite and fcc Al. They leave out what the glass itself gained, where undoing the defect shows a gain. If the C held all the change, its formal valence would be the charge plus 3. An atom's spin or share is that in its Voronoi cell.", "charges_tried": ["+1", "0", "−1"], "site": "6 of 6", "place_angstrom": [2.92, 0.42, 2.65], "bonds_of_the_Al_that_was_there_in_r2scan": "O at 1.74, O at 1.80, O at 1.81, O at 1.81 Å", "the_host_cells_atoms_by_number_of_bonds_in_r2scan": {"Al": {"4": 23, "5": 18, "6": 3}, "O": {"2": 2, "3": 60, "4": 4}}, "structure_before_relaxing_made_from_the_r2scan_host": {"lattice_angstrom": [[10.379, -0.126, -0.168], [-0.122, 10.994, 0.298], [-0.164, 0.294, 10.325]], "positions_angstrom": {"Al1": [9.37, 5.5, 9.98], "Al2": [4.65, 4.14, 8.92], "Al3": [6.24, 9.67, 0.53], "Al4": [5.31, 1.0, 8.33], "Al5": [2.15, 4.43, 6.67], "Al6": [9.16, 10.41, 7.39], "Al7": [10.15, 7.38, 1.06], "Al8": [6.72, 7.25, 6.27], "Al9": [5.57, 5.66, 3.26], "Al10": [0.75, 8.6, 6.04], "Al11": [1.83, 10.7, 7.97], "Al12": [3.55, 9.36, 9.43], "Al13": [1.16, 7.33, 8.89], "Al14": [2.05, 1.73, 5.33], "Al15": [7.47, 1.43, 6.8], "Al16": [10.28, 11.08, 3.56], "Al17": [8.65, 8.2, 3.78], "Al18": [3.04, 5.98, 4.01], "Al19": [3.95, 3.55, 1.84], "Al20": [4.0, 6.62, 7.93], "Al21": [7.67, 2.97, 0.29], "Al22": [0.22, 1.63, 0.87], "Al23": [8.01, 4.48, 5.14], "Al24": [8.55, 0.62, 9.44], "Al25": [1.61, 8.7, 3.57], "Al26": [1.1, 4.72, 2.21], "Al27": [7.91, 8.29, 9.04], "Al28": [9.87, 2.8, 3.22], "Al29": [7.86, 5.78, 2.03], "Al30": [0.35, 6.05, 4.68], "Al31": [4.38, 8.55, 2.34], "Al32": [7.7, 0.39, 2.15], "Al33": [0.78, 10.07, 10.88], "Al34": [10.03, 5.36, 7.37], "Al35": [4.69, 3.72, 5.64], "Al36": [6.99, 10.04, 4.84], "Al37": [2.98, 2.4, 10.17], "Al38": [3.97, 9.02, 6.15], "Al39": [5.11, 0.81, 4.88], "Al40": [5.52, 6.89, 0.17], "Al41": [7.06, 4.31, 7.69], "Al42": [6.58, 2.65, 3.2], "Al43": [0.52, 2.28, 8.1], "O44": [4.55, 5.19, 4.71], "O45": [7.18, 8.22, 4.81], "O46": [6.41, 8.48, 9.95], "O47": [0.77, 9.97, 4.61], "O48": [6.97, 5.53, 6.29], "O49": [1.69, 1.3, 7.05], "O50": [0.57, 3.09, 1.83], "O51": [8.92, 2.34, 10.09], "O52": [8.6, 4.95, 8.4], "O53": [5.81, 9.51, 2.21], "O54": [10.44, 4.52, 3.46], "O55": [5.61, 1.06, 6.58], "O56": [8.2, 3.13, 3.87], "O57": [7.76, 3.13, 6.46], "O58": [5.17, 9.98, 5.28], "O59": [2.89, 7.78, 8.69], "O60": [2.81, 4.63, 2.67], "O61": [3.76, 3.77, 0.11], "O62": [8.71, 7.18, 10.12], "O63": [7.9, 10.87, 6.22], "O64": [0.64, 3.85, 7.33], "O65": [8.39, 4.48, 0.94], "O66": [7.63, 10.67, 0.83], "O67": [3.2, 5.08, 7.87], "O68": [5.5, 3.97, 2.48], "O69": [1.29, 2.3, 9.73], "O70": [0.74, 8.18, -0.24], "O71": [4.92, 7.58, 6.72], "O72": [1.93, 5.6, 5.42], "O73": [5.42, 2.56, 4.56], "O74": [4.33, 7.06, 3.25], "O75": [9.32, 1.2, 2.35], "O76": [6.41, 3.8, 9.38], "O77": [3.05, 9.62, 2.83], "O78": [6.94, 1.99, 1.59], "O79": [3.31, 0.85, 4.36], "O80": [7.06, 1.18, 8.53], "O81": [4.19, 8.06, 0.6], "O82": [9.46, 1.14, 7.66], "O83": [2.98, 3.16, 5.77], "O84": [8.5, 10.0, 3.59], "O85": [2.47, 8.45, 5.41], "O86": [6.21, 6.28, 1.62], "O87": [0.34, 5.85, 1.19], "O88": [2.14, 10.47, 9.74], "O89": [10.05, 7.63, 4.68], "O90": [1.61, 6.89, 3.4], "O91": [10.93, 8.78, 1.91], "O92": [3.58, 1.74, 1.61], "O93": [5.32, 3.91, 7.24], "O94": [10.02, 11.2, 10.48], "O95": [4.12, 2.17, 8.88], "O96": [3.39, 10.0, 7.56], "O97": [0.5, 5.73, 9.14], "O98": [4.87, 10.58, 9.69], "O99": [1.16, 11.48, 2.37], "O100": [6.63, 0.63, 3.67], "O101": [5.1, 6.08, 9.18], "O102": [7.79, 7.94, 7.4], "O103": [0.53, 7.24, 7.24], "O104": [0.4, 9.88, 7.29], "O105": [7.31, 5.49, 3.72], "O106": [0.53, 1.77, 4.43], "O107": [8.49, 9.93, 8.92], "O108": [8.81, 7.24, 2.33], "O109": [9.52, 5.26, 5.68], "C110": [2.92, 0.42, 2.65]}}, "gap_in_hse06_ev": 5.28, "gap_in_r2scan_ev": 4.16, "levels": [{"charges": "+1/0", "above_valence_edge_in_hse06_ev": 3.65, "below_conduction_edge_in_hse06_ev": 1.62, "above_valence_edge_in_r2scan_ev": 2.54}, {"charges": "0/−1", "above_valence_edge_in_hse06_ev": 1.67, "below_conduction_edge_in_hse06_ev": 3.6, "above_valence_edge_in_r2scan_ev": 0.88}, {"charges": "+1/−1", "above_valence_edge_in_hse06_ev": 2.66, "below_conduction_edge_in_hse06_ev": 2.61, "above_valence_edge_in_r2scan_ev": 1.71}], "vertical_levels": [{"from_charge": "0", "to_charge": "−1", "above_valence_edge_in_hse06_ev": 4.73, "below_conduction_edge_in_hse06_ev": 0.55}], "u_by_charge_in_hse06_ev": {"0": -1.98}, "states_in_hse06": [{"charge": "+1", "unpaired_electrons": 0, "lowest_of_the_charges_tried_at_fermi_levels": "below 2.66 eV", "formation_energy_in_r2scan_ev": 5.95, "correction_included_in_hse06_ev": 0.15, "bonds_of_the_added_C": "O at 1.24, O at 1.28, O at 1.33 Å", "unpaired_electrons_tried_in_either_method": [0], "starts": {"HSE06": 1, "r²SCAN": 9}, "largest_force_ev_per_angstrom": 0.019, "relaxed_positions_of_atoms_that_moved_over_0.15_angstrom": {"Al14": [1.89, 1.82, 5.32], "Al15": [7.64, 1.43, 6.94], "Al16": [10.18, 11.04, 3.72], "Al19": [3.91, 3.7, 1.82], "Al24": [8.64, 0.5, 9.58], "Al25": [1.46, 8.67, 3.48], "Al31": [4.16, 8.51, 2.15], "Al33": [1.03, 9.97, 11.13], "Al39": [5.45, 0.83, 4.96], "O53": [5.56, 9.52, 2.17], "O55": [5.76, 1.1, 6.64], "O70": [0.89, 8.11, -0.05], "O77": [2.59, 9.3, 2.21], "O79": [2.98, 1.25, 3.87], "O80": [7.14, 1.1, 8.63], "O81": [4.21, 7.96, 0.44], "O91": [10.54, 8.84, 2.04], "O92": [3.33, 1.86, 1.74], "O94": [10.2, 11.19, 10.67], "O99": [1.4, 11.72, 2.57], "O106": [0.35, 1.76, 4.52], "O107": [8.65, 9.89, 9.01], "C110": [2.59, 1.24, 2.66]}}, {"charge": "0", "unpaired_electrons": 1, "carriers": "on or beside the defect", "formation_energy_in_r2scan_ev": 8.49, "bonds_of_the_added_C": "O at 1.22, O at 1.24 Å", "atoms_with_most_spin": [{"atom": "C110", "spin": 0.71}], "other_minima": [{"uncorrected_energy_over_this_in_hse06_ev": 0.14, "unpaired_electrons": 1}], "unpaired_electrons_tried_in_either_method": [1], "starts": {"HSE06": 2, "r²SCAN": 16}, "largest_force_ev_per_angstrom": 0.017, "relaxed_positions_of_atoms_that_moved_over_0.15_angstrom": {"Al16": [9.99, 11.06, 3.95], "Al18": [2.99, 6.12, 3.99], "Al19": [3.99, 3.77, 1.84], "Al22": [0.23, 1.84, 0.66], "Al24": [8.63, 0.53, 9.59], "Al25": [1.39, 8.72, 3.44], "Al31": [4.13, 8.57, 2.15], "Al33": [1.02, 9.96, 11.11], "Al37": [2.89, 2.35, 9.85], "Al43": [0.47, 2.34, 7.94], "O50": [0.71, 2.99, 1.88], "O53": [5.52, 9.59, 2.15], "O55": [5.8, 1.05, 6.61], "O60": [2.82, 4.83, 2.55], "O61": [3.8, 3.54, 0.13], "O69": [1.18, 2.51, 9.56], "O70": [0.9, 8.06, -0.03], "O77": [2.54, 9.32, 2.18], "O79": [3.39, 0.63, 4.91], "O80": [7.14, 1.07, 8.62], "O81": [4.2, 8.0, 0.44], "O90": [1.47, 6.89, 3.33], "O91": [10.5, 8.83, 1.99], "O92": [3.6, 2.15, 2.61], "O94": [10.28, 11.28, 10.77], "O95": [4.13, 2.15, 8.7], "O99": [2.91, 11.86, 1.2], "O102": [7.74, 8.12, 7.42], "O107": [8.73, 9.91, 9.06], "O108": [8.78, 7.08, 2.39], "C110": [3.29, 1.09, 2.09]}}, {"charge": "−1", "unpaired_electrons": 0, "carriers": "on or beside the defect", "lowest_of_the_charges_tried_at_fermi_levels": "above 2.66 eV", "formation_energy_in_r2scan_ev": 9.36, "correction_included_in_hse06_ev": 0.3, "bonds_of_the_added_C": "O at 1.27, O at 1.28, Al at 2.01 Å", "unpaired_electrons_tried_in_either_method": [0, 2], "starts": {"HSE06": 1, "r²SCAN": 22}, "largest_force_ev_per_angstrom": 0.034, "relaxed_positions_of_atoms_that_moved_over_0.15_angstrom": {"Al16": [10.15, 11.04, 3.79], "Al22": [0.22, 1.72, 0.75], "Al31": [4.21, 8.48, 2.18], "Al33": [1.06, 10.12, 11.19], "Al37": [2.91, 2.29, 9.97], "O53": [5.62, 9.47, 2.19], "O55": [5.78, 1.03, 6.62], "O58": [5.3, 9.94, 5.35], "O60": [2.8, 4.77, 2.58], "O61": [3.83, 3.56, 0.13], "O69": [1.2, 2.45, 9.61], "O70": [0.93, 8.2, -0.02], "O75": [9.47, 1.12, 2.33], "O77": [2.65, 9.23, 2.25], "O79": [3.37, 0.56, 4.98], "O81": [4.24, 7.96, 0.45], "O91": [10.58, 8.91, 2.05], "O92": [3.33, 2.02, 2.45], "O99": [1.67, 11.58, 2.11], "C110": [2.78, 1.33, 1.52]}}]}